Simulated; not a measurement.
{"film": "amorphous In–Ga–Zn oxide (In:Ga:Zn = 4:1:1)", "defect": "an oxygen vacancy", "method": "Plane-wave PAW DFT in VASP 6.6.1, with the potentials In_d, Ga_d_GW, Zn, O and H, at 450 eV, in a periodic amorphous cell of about 72 metal atoms, made self-consistent at the one k-point (¼, ¼, ¼). Each run begins with a rough one in PBEsol, which in a charged cell gives a BRMIX warning, as it starts from neutral atoms. Every run is a single point at a structure that r²SCAN relaxed in our DFT code, in a cell that a learned potential had quenched. A defect's structure is a minimum from a search about one site. It needn't be the lowest there, nor its charge the stable one. The cell has one defect for about 100 O, and a uniform background cancels any charge. Its O are matched to the perfect film's by the least movement, which also names any vacant site, and a distance from the defect is from the nearest of that site and its H. r²SCAN and LAK are meta-GGAs, and HSE06 is a screened hybrid. A quadrupole coupling, as NMR sees it, is C_Q = eQV_zz/h, where V_zz is the largest principal value in size of the electric field gradient at the nucleus, with the atoms at rest and no spin. η is that tensor's asymmetry, from 0 to 1, and near 1 the sign of C_Q means little. Q is 2.85783 for ²H, −25.58 for ¹⁷O, 772 for ¹¹⁵In, 107 for ⁷¹Ga and 122 for ⁶⁷Zn, in mb (Pyykkö, Mol. Phys. 116, 1328, 2018), the last good to 8%. The cores are frozen, so their polarisation is left out. The atoms described are any H, any hydroxyl's O, the nearest metal to any H on metal and, where electrons are trapped, the nearby metal or pair of metals whose spheres gain most s electrons in r²SCAN. Beside an H, those must also match the metals that hold the electrons in our DFT code. If that leaves no O or no metal, the most changed one is added, which is that within 4 Å whose 1s level the defect moves most, up or down. In, Ga and Zn count as bonded to O within 2.65, 2.35 and 2.5 Å, and to H within 2.45, 2.2 and 2.25, and H to O within 1.3.", "film's_making": "The film is modelled by 7 cubic, periodic and stoichiometric cells of 174 atoms, with no surface and no hydrogen of their own. A learned potential cooled each from a melt, at 10 K/ps from 1,900 to 700 K, at no pressure. 1 more of this film's cells was dropped for beginning to crystallise. r²SCAN relaxed the cells to zero pressure, though a cube keeps a shear stress of about 1 GPa, and aged them: it put a vacancy (neutral, and +2) or a proton at each O, or a hydride beside each metal atom, relaxed, undid that and relaxed again, and kept any form that was over 0.04 eV lower with no O–O or metal–metal bond. A wider search can still find lower ones. A sputtered or ALD film isn't made so, and its structure may differ.", "known_errors": "Against PySCF's r²SCAN with all electrons in 11 small molecules, the gradients at In, Ga and Zn were on average 10 to 12% too small with the usual potentials, and 2 to 4% with semicore ones, which free the next s and p shells. With either they were about 4% too small at O, and 3% too large at H. In four cells of amorphous InGaZnO₄, semicore potentials raised In's by 10%, Ga's by 9% and Zn's by 4%. No value here is corrected for that. In five defects' cells with the usual potentials, a cutoff of 600 eV or four k-points moved an element's in r²SCAN by under 1% on average. No larger cell was tried, and no second code has repeated a film.", "lab_check": "Against seven measured couplings of Zn, Ga and O in crystalline oxides and hydroxides, r²SCAN's median miss was 20%, which misses our bar of 15%, LAK's 20% and HSE06's 18%. r²SCAN's were 20 to 26% too small at three Ga, 43% at the one Zn, and up to 17% too large at three O. With semicore potentials, which we tried afterwards, its median miss was 18%. We found none at In or H, or in a film.", "series": "Quadrupole couplings: oxygen vacancies in amorphous In–Ga–Zn oxide (In:Ga:Zn = 4:1:1)", "cell": {"name": "cell 5, site 151", "atoms_with_no_defect": "In48 Ga12 Zn12 O102", "side_Å": 13.17, "film's_density_g/cm³": 6.37}, "charge": "0", "metals_about_the_vacant_site_in_the_perfect_film": "In2Ga", "atoms_within_4_Å_of_the_defect_or_described_below,_by_their_numbers_in_this_cell,_xyz_in_Å": "the vacant site: 0.00 0.00 0.00; Ga 58: -1.59 -0.21 -0.20; In 38: 0.68 -1.64 0.32; O 144: 1.75 -0.35 1.59; In 35: 0.94 1.64 1.57; O 97: -2.04 1.45 -1.02; O 157: -2.48 -0.03 1.45; O 73: 2.06 -1.51 -1.33; O 132: 1.12 1.75 -2.12; O 153: -2.38 -1.52 -1.29; O 133: -0.09 3.13 0.44; In 37: 1.85 -0.07 -2.77; O 87: -0.87 -3.04 1.07; O 166: -0.66 1.65 2.91; In 28: -0.91 1.75 -2.92; O 150: -0.34 -0.29 -3.55; O 162: 2.58 2.56 0.54; Ga 55: -2.44 1.49 2.54; Zn 63: -1.62 -1.75 -3.13; Ga 54: -2.00 3.44 0.14", "about_this_form": ["In r²SCAN this form's highest filled level lies 0.3 to 0.7 eV under the conduction edge. "], "nuclei": [{"nucleus": "¹⁷O of atom 144", "is": "the most changed O within 4 Å", "neighbours_(and_how_many_O_each_metal_has)": "Ga at 1.82 Å (4 O), In at 2.10 Å (4 O), In at 2.14 Å (5 O)", "from_the_defect_Å": 2.39, "in_the_perfect_film": "Ga at 1.79 Å (4 O), In at 2.05 Å (5 O), In at 2.22 Å (6 O)", "moved_from_there_Å": 0.27, "in_the_perfect_film_in_r²SCAN": {"C_Q_MHz": -3.69, "η": 1.0}, "C_Q_MHz": {"r²SCAN": 4.8, "LAK": 4.35, "HSE06": 5.1}, "η": {"r²SCAN": 0.48, "LAK": 0.47, "HSE06": 0.45}}, {"nucleus": "¹¹⁵In of atom 38", "is": "a metal with a share of the trapped electrons", "neighbours": "O at 2.10, 2.16, 2.21 and 2.27 Å; nearest metal Ga at 2.73 Å", "from_the_defect_Å": 1.8, "in_the_perfect_film": "O at 2.05, 2.11, 2.15, 2.15 and 2.19 Å; nearest metal Zn at 3.00 Å", "moved_from_there_Å": 0.38, "s_electrons_gained_in_r²SCAN": 0.1, "in_the_perfect_film_in_r²SCAN": {"C_Q_MHz": -172, "η": 0.96}, "C_Q_MHz": {"r²SCAN": 157, "LAK": 160, "HSE06": 169}, "η": {"r²SCAN": 0.73, "LAK": 0.82, "HSE06": 0.76}}, {"nucleus": "⁷¹Ga of atom 58", "is": "a metal with a share of the trapped electrons", "neighbours": "O at 1.88, 1.89 and 1.90 Å; nearest metal In at 2.73 Å", "from_the_defect_Å": 1.61, "in_the_perfect_film": "O at 1.82, 1.84, 1.84 and 1.87 Å; nearest metal Ga at 3.26 Å", "moved_from_there_Å": 0.27, "s_electrons_gained_in_r²SCAN": 0.08, "in_the_perfect_film_in_r²SCAN": {"C_Q_MHz": 6.5, "η": 0.73}, "C_Q_MHz": {"r²SCAN": 9.7, "LAK": 10.6, "HSE06": 10.3}, "η": {"r²SCAN": 0.47, "LAK": 0.65, "HSE06": 0.5}}], "other_atoms_within_4_Å": {"columns": "the atom (and its neighbours), its distance from the defect in Å, C_Q in MHz in the perfect film in r²SCAN, the same here in r²SCAN, LAK and HSE06, and η here in r²SCAN", "rows": ["In 35 (5 O, was 6 O) 2.46 -90 316 312 330 0.12", "O 97 (In2Ga2) 2.70 -0.91 -1.68 -1.48 -1.74 0.44", "O 157 (InGa2) 2.88 4.50 4.87 4.43 5.10 0.56", "O 73 (In4) 2.88 -1.62 1.56 1.33 1.66 0.43", "O 132 (In3) 2.97 5.01 4.77 4.36 5.12 0.65", "O 153 (In2GaZn) 3.11 -3.20 -2.32 -2.18 -2.42 0.68", "O 133 (In3Ga) 3.17 -2.11 2.09 1.95 2.18 0.93", "In 37 (5 O) 3.33 -227 -241 -239 -252 0.73", "O 87 (In3Zn) 3.33 -2.79 2.36 2.25 -2.45 0.97", "O 166 (InGaZn) 3.41 4.81 4.92 4.38 5.18 0.37", "In 28 (6 O) 3.53 77 61 60 66 0.32", "O 150 (In3Zn) 3.57 -0.91 1.07 0.95 1.13 0.32", "O 162 (In2GaZn) 3.67 -2.34 -2.01 -2.01 -2.05 0.71", "Ga 55 (4 O) 3.82 10.9 7.8 7.8 8.2 0.97", "Zn 63 (4 O) 3.94 8.7 8.6 8.8 8.8 0.83", "Ga 54 (5 O) 3.98 -11.0 -12.1 -12.3 -12.5 0.89"]}, "run_times": ["r²SCAN ground state, with core levels and field gradients, in VASP, 2 runs (173 to 174 atoms): 583 to 739 s each on 16 vCPUs (AMD EPYC, Intel Xeon).", "LAK ground state, with core levels and field gradients, in VASP (173 atoms): 840 s on 16 vCPUs (AMD EPYC).", "HSE06 ground state, with core levels and field gradients, in VASP (173 atoms): 2,671 s on 16 vCPUs (AMD EPYC)."]}